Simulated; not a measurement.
{"material": "Ta(110) on Ti-ended PbTiO₃(100) (tetragonal perovskite structure)", "family": "metal films on ceramics with which they would react", "design": {"metal": "Ta(110)", "substrate": "PbTiO3(100):Ti"}, "interface": "Ta(110) on Ti-ended PbTiO₃(100) (tetragonal perovskite structure)", "metal_structure": "bcc", "model": "A clean film on a clean face, at 0 K. It is strained to a common cell with at least six of its atoms to a layer, and never to a smaller one or a multiple of that, even where the two lattices match, so it usually meets the face at many different sites. The work of adhesion is the work to part them, or twice the metal's surface energy if that is less. The contact angle follows from it by the Young–Dupré equation.", "method": "r²SCAN+rVV10 with PAW at 450 eV, in the DFT code. The learned potential PET-MAD searched for the face's reconstruction and the film's placing, and DFT relaxed the lowest that it found, with the ceramic's lower half held and the film's outer layers rigid. There is no dipole correction. Each material's crystal and surface energy, and an insulator's band edges, were calculated once beforehand, and aren't among this design's timed runs.", "check_against_measurements": {"summary": "This method failed its check. On 45 pairs that would react, changes in the work of adhesion were 1.3 J/m² from those of liquid drops, mostly read at second hand, where 0.45 was allowed and predicting none gives 0.94. Under half of the large changes had the right sign. The drops' works were divided by 0.78, for temperature. A real drop lies on the products of its reaction, while this film lies on the unreacted crystal. The angle was not scored, and the height and any barrier are unchecked.", "properties": {}}, "known_limit": "The work to part is the strained film's, while the metal's surface energy is the unstrained one. The contact angle, the cap on the work of adhesion and any interface energy therefore mix the two, and may be biased where the strain changes the film's area by over 5%, as it does in this cell. The size of that bias wasn't calculated.", "warnings": ["This face's ending names its highest atoms, or an ionic crystal's highest cation, which needn't make up its whole outer plane.", "A barrier below about 1 eV may be no barrier at all, since r²SCAN's Fermi level stops near its own conduction edge, which lies up to 0.8 eV below HSE06's.", "There is no Hubbard U, and no spin unless the metal is a magnet, so electrons that pass to the oxide's cations are poorly described.", "There is no spin–orbit coupling, which weakens the bonds of metallic bismuth, and lowers the conduction edge of a compound of lead or bismuth."], "work_of_adhesion_J_per_m2": 2.5, "work_to_part_J_per_m2": 2.5, "work_to_part_before_sides_relax_J_per_m2": 4.09, "work_to_part_by_PET_MAD_J_per_m2": 2.2, "given_back_as_sides_relax_J_per_m2": {"film": 0.18, "ceramic": 1.41}, "contact_angle_degrees": 97, "metal_surface_energy_J_per_m2": 2.86, "ceramic_surface_energy_mean_of_both_faces_J_per_m2": 1.07, "first_layer_above_highest_ceramic_atom_angstrom": 1.63, "first_layer_to_nearest_ceramic_atom": {"Ta–Ti": {"least_angstrom": 2.59, "mean_angstrom": 2.85, "film_atoms": 9, "film_atoms_near_the_least": 6, "near_means_within_angstrom": 0.35}, "Ta–O": {"least_angstrom": 2.01, "mean_angstrom": 2.18, "film_atoms": 9, "film_atoms_near_the_least": 9, "near_means_within_angstrom": 0.35}, "Ta–Pb": {"least_angstrom": 4.31, "mean_angstrom": 4.54, "film_atoms": 9, "film_atoms_near_the_least": 5, "near_means_within_angstrom": 0.35}}, "in_the_top_angstrom_of_a_cell_of_the_bare_face": "2 O and 1 Ti", "area_angstrom2": 65.3, "film_principal_strains": [-0.0154, -0.04], "angle_as_laid_between_film_shortest_in_plane_bond_and_face_shortest_repeat_degrees": 19.9, "k_mesh": [3, 3, 1], "electron_barrier_with_HSE06_edges_eV": 0.14, "ceramic_HSE06_gap_on_its_mesh_eV": 2.93, "barrier_range_over_the_middle_atoms_eV": 0.39, "barrier_definition": "The bulk's HSE06 conduction edge, lined up on the electrostatic potential at the slab's middle atoms, less the slab's r²SCAN+rVV10 Fermi level. The range is the span of those atoms' line-ups. That span is between single sites of a thin, relaxed slab, and isn't the mean's error. In 173 test designs the innermost atoms alone moved the mean by at most about 0.25 eV.", "bulk_HSE06_and_r2SCAN_edges_seconds_on_16_CPUs": 9, "crystals": ["PbTiO₃ is indexed in P4mm, with a = 3.874 Å, c = 4.215 Å, as DFT relaxed it. It started from the Crystallography Open Database's entry 2107521, which PET-MAD relaxed first."], "structure_relaxed_by_PET_MAD": {"cell_angstrom": [[7.749, 0.0, 0.0], [0.0, 8.43, 0.0], [0.0, 0.0, 30.17]], "elements": ["Ti", "Ti", "Ti", "Ti", "O", "O", "O", "O", "O", "O", "O", "O", "Pb", "Pb", "Pb", "Pb", "O", "O", "O", "O", "Ti", "Ti", "Ti", "Ti", "O", "O", "O", "O", "O", "O", "O", "O", "Pb", "Pb", "Pb", "Pb", "O", "O", "O", "O", "Ti", "Ti", "Ti", "Ti", "O", "O", "O", "O", "O", "O", "O", "O", "Pb", "Pb", "Pb", "Pb", "O", "O", "O", "O", "Ta", "Ta", "Ta", "Ta", "Ta", "Ta", "Ta", "Ta", "Ta", "Ta", "Ta", "Ta", "Ta", "Ta", "Ta", "Ta", "Ta", "Ta", "Ta", "Ta", "Ta", "Ta", "Ta", "Ta", "Ta", "Ta", "Ta", "Ta", "Ta", "Ta", "Ta", "Ta", "Ta", "Ta", "Ta", "Ta"], "positions_angstrom": [[2.075, 6.238, 15.223], [1.699, 2.498, 15.168], [6.044, 6.619, 15.109], [5.838, 2.033, 15.246], [2.428, 4.387, 15.35], [1.391, 0.72, 15.695], [5.261, 4.961, 15.364], [6.262, 0.189, 15.494], [7.875, 6.243, 15.278], [7.602, 3.013, 15.296], [3.688, 7.253, 15.73], [3.966, 1.987, 15.776], [0.167, 0.047, 13.065], [-0.12, 4.256, 13.084], [3.823, 0.006, 13.227], [3.97, 4.232, 13.206], [2.012, 6.879, 13.269], [1.977, 2.589, 13.227], [5.74, 6.894, 13.205], [5.739, 2.613, 13.286], [1.959, 6.465, 11.248], [1.958, 2.303, 11.269], [5.797, 6.528, 11.257], [5.794, 2.242, 11.25], [1.935, 4.694, 11.294], [1.911, 0.505, 11.338], [5.811, 4.732, 11.334], [5.832, 0.475, 11.292], [0.018, 6.845, 11.344], [-0.017, 2.628, 11.336], [3.867, 6.872, 11.284], [3.883, 2.598, 11.267], [0.0, 8.407, 9.332], [0.0, 4.192, 9.332], [3.874, 8.407, 9.332], [3.874, 4.192, 9.332], [1.937, 6.824, 9.332], [1.937, 2.609, 9.332], [5.812, 6.824, 9.332], [5.812, 2.609, 9.332], [1.937, 6.447, 7.343], [1.937, 2.232, 7.343], [5.811, 6.447, 7.343], [5.811, 2.232, 7.343], [1.939, 4.669, 7.339], [1.939, 0.454, 7.339], [5.813, 4.669, 7.339], [5.813, 0.454, 7.339], [0.0, 6.845, 7.377], [0.0, 2.63, 7.377], [3.875, 6.845, 7.377], [3.875, 2.63, 7.377], [7.746, 8.214, 5.5], [7.746, 3.999, 5.5], [3.871, 8.214, 5.5], [3.871, 3.999, 5.5], [1.937, 6.834, 5.501], [1.937, 2.619, 5.501], [5.812, 6.834, 5.501], [5.812, 2.619, 5.501], [10.399, 7.007, 17.692], [7.803, 6.106, 17.43], [12.916, 5.089, 17.345], [10.282, 9.849, 17.497], [7.729, 8.892, 17.293], [12.903, 7.93, 17.384], [10.214, 4.242, 17.428], [7.605, 11.665, 17.415], [12.763, 10.817, 17.734], [11.601, 6.06, 19.935], [8.996, 5.158, 19.912], [6.405, 4.206, 19.908], [11.587, 8.882, 19.87], [8.958, 7.984, 19.886], [6.41, 7.013, 19.851], [11.544, 11.708, 19.955], [8.981, 10.776, 19.875], [6.448, 9.802, 19.89], [10.28, 7.02, 22.34], [7.697, 6.083, 22.34], [12.863, 5.146, 22.34], [10.28, 9.83, 22.34], [7.697, 8.893, 22.34], [12.863, 7.956, 22.34], [10.28, 4.21, 22.34], [7.697, 11.703, 22.34], [12.863, 10.766, 22.34], [11.571, 6.083, 24.67], [8.988, 5.146, 24.67], [6.406, 4.21, 24.67], [11.571, 8.893, 24.67], [8.988, 7.956, 24.67], [6.406, 7.02, 24.67], [11.571, 11.703, 24.67], [8.988, 10.766, 24.67], [6.406, 9.83, 24.67]]}, "structure_relaxed_by_DFT": {"cell_angstrom": [[7.749, 0.0, 0.0], [0.0, 8.43, 0.0], [0.0, 0.0, 30.17]], "elements": ["Ti", "Ti", "Ti", "Ti", "O", "O", "O", "O", "O", "O", "O", "O", "Pb", "Pb", "Pb", "Pb", "O", "O", "O", "O", "Ti", "Ti", "Ti", "Ti", "O", "O", "O", "O", "O", "O", "O", "O", "Pb", "Pb", "Pb", "Pb", "O", "O", "O", "O", "Ti", "Ti", "Ti", "Ti", "O", "O", "O", "O", "O", "O", "O", "O", "Pb", "Pb", "Pb", "Pb", "O", "O", "O", "O", "Ta", "Ta", "Ta", "Ta", "Ta", "Ta", "Ta", "Ta", "Ta", "Ta", "Ta", "Ta", "Ta", "Ta", "Ta", "Ta", "Ta", "Ta", "Ta", "Ta", "Ta", "Ta", "Ta", "Ta", "Ta", "Ta", "Ta", "Ta", "Ta", "Ta", "Ta", "Ta", "Ta", "Ta", "Ta", "Ta"], "positions_angstrom": [[2.061, 6.193, 15.174], [1.812, 2.411, 15.151], [6.035, 6.629, 15.072], [5.838, 2.018, 15.214], [2.345, 4.333, 15.291], [1.416, 0.673, 15.806], [5.268, 4.954, 15.293], [6.244, 0.174, 15.469], [7.862, 6.236, 15.238], [7.643, 2.862, 15.28], [3.694, 7.265, 15.664], [3.936, 1.956, 15.689], [0.124, 0.033, 13.046], [-0.098, 4.204, 13.141], [3.82, -0.003, 13.257], [3.952, 4.221, 13.179], [2.016, 6.873, 13.259], [2.01, 2.546, 13.214], [5.751, 6.922, 13.185], [5.737, 2.61, 13.276], [1.961, 6.469, 11.255], [1.955, 2.285, 11.267], [5.795, 6.519, 11.254], [5.798, 2.25, 11.258], [1.936, 4.691, 11.3], [1.905, 0.48, 11.31], [5.815, 4.72, 11.341], [5.846, 0.474, 11.288], [0.013, 6.85, 11.33], [-0.01, 2.623, 11.331], [3.87, 6.868, 11.272], [3.884, 2.605, 11.245], [0.0, 8.407, 9.332], [0.0, 4.192, 9.332], [3.874, 8.407, 9.332], [3.874, 4.192, 9.332], [1.937, 6.824, 9.332], [1.937, 2.609, 9.332], [5.812, 6.824, 9.332], [5.812, 2.609, 9.332], [1.937, 6.447, 7.343], [1.937, 2.232, 7.343], [5.811, 6.447, 7.343], [5.811, 2.232, 7.343], [1.939, 4.669, 7.339], [1.939, 0.454, 7.339], [5.813, 4.669, 7.339], [5.813, 0.454, 7.339], [0.0, 6.845, 7.377], [0.0, 2.63, 7.377], [3.875, 6.845, 7.377], [3.875, 2.63, 7.377], [7.746, 8.214, 5.5], [7.746, 3.999, 5.5], [3.871, 8.214, 5.5], [3.871, 3.999, 5.5], [1.937, 6.834, 5.501], [1.937, 2.619, 5.501], [5.812, 6.834, 5.501], [5.812, 2.619, 5.501], [10.331, 7.002, 17.581], [7.758, 6.106, 17.407], [12.859, 5.115, 17.289], [10.31, 9.839, 17.522], [7.707, 8.897, 17.326], [12.87, 7.935, 17.371], [10.196, 4.217, 17.379], [7.597, 11.676, 17.369], [12.796, 10.836, 17.695], [11.561, 6.073, 19.856], [8.963, 5.154, 19.863], [6.392, 4.231, 19.866], [11.581, 8.884, 19.867], [8.956, 7.973, 19.867], [6.394, 7.025, 19.818], [11.552, 11.722, 19.907], [8.973, 10.772, 19.854], [6.425, 9.823, 19.874], [10.27, 7.025, 22.234], [7.688, 6.088, 22.234], [12.854, 5.152, 22.234], [10.27, 9.835, 22.234], [7.688, 8.898, 22.234], [12.854, 7.962, 22.234], [10.27, 4.215, 22.234], [7.688, 11.708, 22.234], [12.854, 10.772, 22.234], [11.562, 6.088, 24.564], [8.979, 5.152, 24.564], [6.396, 4.215, 24.564], [11.562, 8.898, 24.564], [8.979, 7.962, 24.564], [6.396, 7.025, 24.564], [11.562, 11.708, 24.564], [8.979, 10.772, 24.564], [6.396, 9.835, 24.564]]}, "notes_on_the_results": {"warnings": ["The ceramic's top, from which the height is taken, is at its highest O, and 0.59 Å above the bare face's. Of the atoms in its outer 1 Å, 6 of 8 O have risen by 0.22 to 0.74 Å and 3 of 4 Ti have risen by 0.13 to 0.20 Å. The rest have kept their heights within 0.1 Å.", "The ceramic itself would cleave for less than the work of adhesion, at 2.14 J/m².", "By PET-MAD's energies of known phases, these two would react, by 0.29 eV an atom. This is their contact before any new phase has grown."]}, "run_times": ["search of a film's placings with PET-MAD (96 atoms): 86 s on 16 vCPUs (AMD EPYC).", "r²SCAN+rVV10 relaxation of a slab, 5 runs (36 to 96 atoms): 58 to 665 s each on 16 vCPUs (Intel Xeon).", "r²SCAN+rVV10 levels of a slab (96 atoms): 80 s on 16 vCPUs (Intel Xeon)."]}